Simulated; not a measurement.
{"material": "AlN with Y on 33.3% of the cation sites, as a (0001) film at +2% biaxial strain", "series": ["AlN with 16 X on cation sites, in a cell of 48 formula units, as a film at +2% strain: the element X changes", "AlN with n Y on cation sites, in a cell of 48 formula units, as a film at +2% strain: the number n changes", "AlN with 16 Y on cation sites, in a cell of 48 formula units, as a film: the strain changes"], "method": "Plane-wave PAW DFT in our DFT code, with static nuclei, in a neutral periodic cell of 48 formula units, Al32Y16N48. Structures were searched with the learned potential PET-MAD, which also proposed the steps, and relaxed on r²SCAN+rVV10's forces at the k-point (¼, ¼, ¼). Values in r²SCAN, PBEsol and LDA are each relaxed again in that functional, on its own lattice, and HSE06's are single points on the r²SCAN+rVV10 structures. Energies, gaps and charges are taken on four k-points that include Γ, after a search for lower electronic states, which also tries spin in the main method, and in the others if the gap is narrow. A gap is between the last filled and the first empty level there, a defect's included. The smooth cutoff is centred at 570 eV, or 510 eV in HSE06. The film is a bulk cell with no surfaces, whose plane is held at this strain from the same composition's stress-free wurtzite phase (positive is tensile). Its height is free. The cations are in one fixed quasi-random arrangement. Coordinations are Hoppe's effective ones, with their weighted bond lengths. The dopants' and vacancies' sites aren't searched again in the reversed state, so it can differ in energy. Uniform reversal is a climbing elastic band on which the columns of atoms along c are held in step. The atoms are otherwise free. A barrier is its top over the starting state. That top wasn't tested for a second unstable direction, so a lower way may lie beside it. The polarisation is half the charge that a reversal moves along c, by Berry phases. Those phases, and the images' and the reversed state's energies, are at (¼, ¼, ¼). The steepest slope is the field along c at which the band's own path would run downhill throughout. Nothing is relaxed in a field, so it only estimates the intrinsic coercive field. Real films switch by nuclei and moving walls, at lower fields. The free path holds no atoms, and its barrier depends on the cell's size. It was searched with PET-MAD, on which its way between the saddles rests. The other methods have only the saddle that is highest in the main one.", "known_errors": ["The checks against measurements give mean differences, for r²SCAN+rVV10 unless another method is named. Our marks were set beforehand. A value's is in brackets, and changes between compositions or stresses have to be within 50% of their size, with 80% going the right way.", "The polarisation, against the remanent one of AlScN, AlBN, AlYN, AlGdN, GaScN and ZnMgO films: 7% off on 15 values (mark 10%); the changes are 37% off; 6 of 6 go the right way. This met our marks.", "The steepest slope of a uniform reversal's energy against its polarisation, in stress-free cells, against alloy films' coercive fields: 4.0 times as large on 9 values (mark 50%). This missed our marks. In clamped AlScN it's 6 times. Films switch by nuclei and moving walls.", "That slope's relative changes, against those of coercive fields: the changes are 39% off; 12 of 14 go the right way. This met our marks.", "Barriers have no measured values. Other dopants weren't checked, nor the effects of vacancies.", "VASP's r²SCAN+rVV10 differs by 1% on 6 barriers (of 228 meV per formula unit on average).", "In undoped crystals, on 24 barriers (of 409 meV per formula unit on average), the differences from the RPA are 3% for r²SCAN+rVV10, 4% for r²SCAN, 8% for PBEsol, 4% for LDA and 2% for HSE06.", "The free path is searched twice, the second time harder, and the lower sound one is kept. ", "Our DFT code warns that the Berry phases' mesh is coarse, but 2×2×4 k-points changed 7 polarisations by 0.2% at most.", "Another quasi-random arrangement of the dopants changed 12 uniform barriers by 4% on average, and 19 meV per formula unit at most."], "starting_state": {"r²SCAN+rVV10": {"a_A": 3.413, "c_A": 5.059, "c_over_a": 1.482, "mean_u": 0.4031, "least_and_most_buckling_of_a_column_A": [0.16, 0.67], "volume_per_cation_site_A3": 25.51, "by_element": {"Al": {"coordination": 3.9, "bond_A": 1.936, "bader_charge_e": 2.48}, "Y": {"coordination": 4.2, "bond_A": 2.25, "bader_charge_e": 1.97}, "N": {"coordination": 3.4, "bond_A": 1.985, "bader_charge_e": -2.31}}, "mean_stress_in_the_plane_GPa": 5.0}, "gap_eV": {"r²SCAN+rVV10": 2.99, "HSE06": 3.77}}, "uniform_reversal": {"by the layered hexagonal structure": {"motion": "Each buckled layer flattens, and buckles the other way.", "barrier_meV_per_formula_unit": {"r²SCAN+rVV10": 235.3, "r²SCAN": 239.4, "PBEsol": 196.9, "LDA": 201.6, "HSE06": 228.8}, "polarisation_uC_per_cm2": {"r²SCAN+rVV10": 94.1, "r²SCAN": 94.5, "PBEsol": 92.0, "LDA": 92.9}, "steepest_slope_as_a_field_there_and_back_MV_per_cm": {"r²SCAN+rVV10": [23.1, 23.5], "r²SCAN": [23.5, 23.9], "PBEsol": [19.7, 19.9], "LDA": [20.5, 20.6]}, "reversed_state's_energy_meV_per_formula_unit": {"r²SCAN+rVV10": 0.7, "r²SCAN": 0.8, "PBEsol": 0.9, "LDA": 0.8}, "r²SCAN+rVV10": {"anions'_mean_travel_against_the_cations_A": 0.982, "effective_charge_of_an_anion_over_that_travel_e": -3.05, "images": {"charge_switched_uC_per_cm2": [0.0, 5.5, 15.1, 30.6, 50.2, 72.0, 94.9, 118.2, 140.1, 159.4, 174.0, 183.0, 188.2], "energy_meV_per_formula_unit": [0.0, 9.2, 40.5, 96.4, 163.2, 215.4, 235.0, 214.6, 160.4, 93.7, 40.0, 9.7, 0.7], "largest_force_left_eV_per_A": 0.06}}, "top": {"r²SCAN+rVV10": {"a_A": 3.413, "c_A": 4.741, "c_over_a": 1.389, "mean_u": 0.501, "least_and_most_buckling_of_a_column_A": [-0.03, 0.04], "volume_per_cation_site_A3": 23.91, "by_element": {"Al": {"coordination": 3.6, "bond_A": 1.903, "bader_charge_e": 2.49}, "Y": {"coordination": 4.4, "bond_A": 2.217, "bader_charge_e": 1.95}, "N": {"coordination": 3.3, "bond_A": 1.953, "bader_charge_e": -2.31}}, "mean_stress_in_the_plane_GPa": -10.0}, "gap_eV": {"r²SCAN+rVV10": 1.86, "HSE06": 2.53}}}}, "lowest_free_path_found": {"search": "PET-MAD relaxed 10 paths, towards 1 reversed state. The one that was kept, by its r²SCAN+rVV10 top, began as the route by the layered hexagonal structure, taken by single columns. It has 15 high summits in PET-MAD, of which r²SCAN+rVV10 refined 1.", "barrier_meV_per_formula_unit": {"r²SCAN+rVV10": 34.5, "r²SCAN": 30.3, "PBEsol": 36.4, "LDA": 39.0, "HSE06": 29.5}, "PET-MAD": {"deepest_well_on_the_way_under_both_polar_states_meV_per_formula_unit": 10}, "r²SCAN+rVV10": {"barrier_eV_per_cell": 1.66, "barrier_over_the_lowest_uniform_one": 0.15, "columns_at_the_top": {"under a fifth of the way": 7, "on their way": 2, "over four fifths of the way": 15}}, "top": {"r²SCAN+rVV10": {"a_A": 3.413, "c_A": 5.159, "c_over_a": 1.512, "mean_u": 0.5377, "least_and_most_buckling_of_a_column_A": [-0.72, 0.68], "volume_per_cation_site_A3": 26.02, "by_element": {"Al": {"coordination": 3.9, "bond_A": 1.927, "bader_charge_e": 2.48}, "Y": {"coordination": 4.2, "bond_A": 2.261, "bader_charge_e": 1.99}, "N": {"coordination": 3.3, "bond_A": 1.975, "bader_charge_e": -2.31}}, "mean_stress_in_the_plane_GPa": 5.2}, "gap_eV": {"r²SCAN+rVV10": 2.81, "HSE06": 3.47}}}, "changes": {"from": "AlN with Y on 33.3% of the cation sites, as a (0001) film at 0% biaxial strain", "the barrier to uniform reversal by the layered hexagonal structure, in meV per formula unit": {"r²SCAN+rVV10": -98.0, "r²SCAN": -94.0, "PBEsol": -98.9, "LDA": -103.6, "HSE06": -95.6, "methods_agree_on_the_sign": "yes"}, "the barrier on the lowest free path found, in meV per formula unit": {"r²SCAN+rVV10": 6.8, "r²SCAN": 6.5, "PBEsol": 7.0, "LDA": 7.3, "HSE06": 6.7, "methods_agree_on_the_sign": "yes"}, "the polarisation that reverses by the layered hexagonal structure, in μC/cm²": {"r²SCAN+rVV10": -11.6, "r²SCAN": -11.3, "PBEsol": -12.3, "LDA": -12.8, "methods_agree_on_the_sign": "yes"}}, "r²SCAN+rVV10_structure_at_the_top_by_the_layered_hexagonal_structure": {"cell_A": [[10.238, 0.0, 0.0], [0.0, 11.822, 0.0], [0.0, 0.0, 9.482]], "fractional_positions": {"Al": "0.0005 0.0295 0.9835; 0.1585 0.2513 0.9729; 0.9945 0.1609 0.2591; 0.9935 0.0072 0.4695; 0.1546 0.2498 0.4782; 0.9893 0.1697 0.6938; 0.1499 0.4123 0.7103; 0.9938 0.6829 0.2244; 0.1521 0.9310 0.2339; 0.9863 0.5013 0.4837; 0.9863 0.6711 0.7157; 0.1548 0.9267 0.7191; 0.3296 0.1670 0.2339; 0.5047 0.4033 0.2432; 0.5071 0.2447 0.4747; 0.3373 0.4909 0.9728; 0.5071 0.7305 0.9504; 0.5115 0.9210 0.2334; 0.5145 0.7474 0.4973; 0.5143 0.9059 0.7188; 0.8379 0.2502 0.9691; 0.6710 0.1565 0.2577; 0.6745 0.9935 0.4875; 0.8294 0.2472 0.4810; 0.6764 0.1600 0.7020; 0.8358 0.4122 0.7070; 0.6638 0.4961 0.9717; 0.8377 0.9261 0.2468; 0.6762 0.4981 0.4805; 0.8294 0.7538 0.4866; 0.6807 0.6654 0.7114; 0.8436 0.9244 0.7042", "Y": "0.1575 0.4084 0.2273; 0.9950 0.4957 0.9581; 0.1605 0.7664 0.9738; 0.1519 0.7563 0.4721; 0.3410 0.9952 0.9816; 0.5090 0.2508 0.9926; 0.3450 0.0005 0.4748; 0.3225 0.1706 0.7260; 0.5154 0.4134 0.7230; 0.3400 0.6678 0.2210; 0.3348 0.4855 0.4761; 0.3275 0.6677 0.7250; 0.6746 0.0011 0.9698; 0.8301 0.4072 0.2328; 0.8229 0.7651 0.9634; 0.6720 0.6679 0.2336", "N": "0.9907 0.0073 0.2451; 0.1601 0.2237 0.2471; 0.9927 0.1669 0.4791; 0.1356 0.4100 0.4726; 0.0014 0.0108 0.7092; 0.1355 0.2582 0.7067; 0.9981 0.1850 0.9753; 0.1830 0.4061 0.9715; 0.9923 0.5305 0.2285; 0.1481 0.7666 0.2244; 0.9730 0.6575 0.5000; 0.1504 0.9369 0.4525; 0.9948 0.4989 0.7162; 0.1394 0.7696 0.7204; 0.9927 0.6711 0.9442; 0.1458 0.9462 0.0017; 0.3498 0.0039 0.2306; 0.5038 0.2399 0.2426; 0.3320 0.1914 0.4777; 0.5278 0.4012 0.4804; 0.3313 0.9762 0.7248; 0.5215 0.2312 0.7240; 0.3128 0.1769 0.9815; 0.5028 0.4311 0.9769; 0.3498 0.4796 0.2306; 0.5049 0.7718 0.2318; 0.3508 0.6746 0.4784; 0.5281 0.9039 0.5013; 0.3124 0.4815 0.7203; 0.5236 0.7440 0.7172; 0.3456 0.6520 0.9713; 0.5100 0.8829 0.9526; 0.6701 0.9973 0.2432; 0.8317 0.2256 0.2539; 0.6652 0.1565 0.4765; 0.8337 0.4120 0.4790; 0.6780 0.0000 0.7149; 0.8292 0.2491 0.6968; 0.6925 0.1745 0.9834; 0.8090 0.4037 0.9628; 0.6494 0.4874 0.2444; 0.8498 0.7718 0.2383; 0.6730 0.6644 0.4801; 0.8382 0.9184 0.4840; 0.6954 0.5105 0.7070; 0.8289 0.7615 0.7135; 0.6567 0.6483 0.9667; 0.8632 0.9399 0.9690"}}, "run_times": ["one route's r²SCAN+rVV10 relaxations and elastic bands in our DFT code, with starts and steps from PET-MAD (96 atoms): 792 s on 8 vCPUs (AMD EPYC 9755).", "a search for paths with PET-MAD, and its r²SCAN+rVV10 saddles in our DFT code, 2 runs (96 atoms): 2,404 to 5,508 s each on 16 vCPUs (AMD EPYC 9755, Intel Xeon 6975P-C).", "r²SCAN+rVV10 single points in our DFT code, with a search for lower electronic states and Bader charges (96 atoms): 550 s on 8 vCPUs (AMD EPYC 9755).", "the phases, bands and saddle relaxed again in r²SCAN, in our DFT code, with steps from PET-MAD (96 atoms): 548 s on 8 vCPUs (AMD EPYC 9755).", "r²SCAN single points in our DFT code, with a search for lower electronic states (96 atoms): 200 s on 8 vCPUs (AMD EPYC 9755).", "the phases, bands and saddle relaxed again in PBEsol, in our DFT code, with steps from PET-MAD (96 atoms): 499 s on 8 vCPUs (AMD EPYC 9755).", "PBEsol single points in our DFT code, with a search for lower electronic states (96 atoms): 52 s on 8 vCPUs (AMD EPYC 9755).", "the phases, bands and saddle relaxed again in LDA, in our DFT code, with steps from PET-MAD (96 atoms): 499 s on 8 vCPUs (AMD EPYC 9755).", "LDA single points in our DFT code, with a search for lower electronic states (96 atoms): 60 s on 8 vCPUs (AMD EPYC 9755).", "HSE06 single points in our DFT code, with a search for lower electronic states (96 atoms): 25 s on one H100.", "r²SCAN+rVV10 single points in our DFT code, with a search for lower electronic states and Berry phases (96 atoms): 501 s on 8 vCPUs (AMD EPYC 9755).", "r²SCAN single points in our DFT code, with a search for lower electronic states and Berry phases (96 atoms): 527 s on 8 vCPUs (AMD EPYC 9755).", "PBEsol single points in our DFT code, with a search for lower electronic states and Berry phases (96 atoms): 116 s on 8 vCPUs (AMD EPYC 9755).", "LDA single points in our DFT code, with a search for lower electronic states and Berry phases (96 atoms): 113 s on 8 vCPUs (AMD EPYC 9755)."]}